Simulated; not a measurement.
{"formula": "TiCoOsAl", "space_group": "F-43m", "property": "spin–orbit splittings at the band edges", "method": {"name": "r²SCAN with spin–orbit coupling", "program": "dft", "known_error": "In our tests on 11 semiconductors with no atom heavier than tellurium, r²SCAN's split-off energies were typically 5% under the measured ones (in Carrier and Wei, arXiv:cond-mat/0403409), while its gaps are usually too narrow, and its spin splittings have had only one test against measurement (Sakano et al., arXiv:1205.3005)."}, "notes": ["The bands, and so the gap, were made self-consistent with spin–orbit coupling, with no atom moved.", "Coordinates of k are in the reciprocal axes of the conventional cell.", "The remaining notes are on the crystal's structure and ground state.", "r²SCAN puts the magnetic metals Cr, Fe and Co too low in energy beside many of their compounds, so one that has been made can seem unstable, most of all where that element is among its competing phases.", "The ground state's two gaps alone don't show whether spin–orbit coupling has inverted the bands.", "In an intermetallic compound, boride, carbide or silicide of a transition metal, the gap in r²SCAN can be too wide as well as too narrow."], "caution": "Some of these results are doubtful; see the notes after them.", "structure": {"cell": {"a": 5.946}, "sites": [["Ti", "4a", 0, 0, 0], ["Co", "4c", 0.25, 0.25, 0.25], ["Os", "4d", 0.75, 0.75, 0.75], ["Al", "4b", 0.5, 0.5, 0.5]], "relaxed_in": "r²SCAN", "starting_structure": "a calculated one from the Open Quantum Materials Database"}, "values": {"r²SCAN_gap_without_the_coupling_eV": 0.22, "r²SCAN_gap_with_the_coupling_eV": 0.16, "valence_top_at": "near k = (0.02, 0.02, 0)", "conduction_bottom_at": "X", "valence_split_off_energy_eV": 0.19, "valence_spin_splitting_meV": 17, "conduction_spin_splitting_meV": 0, "conduction_spin_splitting_coefficient_α_eV_Å": 0.09}, "ground_state": {"method": "r²SCAN", "program": "dft", "energy_above_hull_meV_per_atom": 19, "magnetic_order": "none"}, "notes_on_the_results": {"notes": ["In so narrow a gap the coupling may have inverted the bands, which this calculation doesn't check.", "r²SCAN's gap with the coupling, 0.16 eV, is well under HSE06's with spin–orbit coupling, 0.95, which can make the spin splittings many times too large.", "Without the coupling, the valence edge at Γ is a threefold level. With it, the edge there is fourfold, counting spins, and a twofold level lies 192 meV lower, which is the split-off energy.", "Without the coupling, the conduction edge isn't a threefold level that lies clear of the other bands, so it gets no split-off energy.", "Spins at the valence edge: the band's two branches lie 17 meV apart. The edge lies 0.026 Å⁻¹ from Γ, where time reversal makes them meet, and 12 meV higher than the band there. At Γ the level is fourfold, or nearly, so no one linear coefficient describes it. In the directions that were tried, a step of 0.004 Å⁻¹ parts the two levels nearest the gap as an α of up to 0.35 eV Å would, which doesn't count.", "Spins at the conduction edge: the band's two branches lie within 1 meV of each other. Near X they part by 2αk, with a linear coefficient α of 0.09 eV Å across [1 0 0] and next to nothing along it. The spins turn the opposite way to k as k goes round the point, in Dresselhaus's pattern. Their component along any one axis makes up at most 50% of their squared length, with each direction of k weighted by its splitting squared. The points that are equivalent to it, or nearly, have other axes, and over them all the share is 33%. Rashba's pattern makes up 0% of the spins' squared length, with the same weights."]}, "run_times": {"this_property": ["r²SCAN+SOC single point with band energies (4 atoms, 7×7×7 k-mesh, with a search for the band edges over many further k-points): 22 s on 4 vCPUs (Intel Xeon)."]}}